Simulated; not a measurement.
{"formula": "Tl2Ni(SO4)2·6H2O", "space_group": "P2_1/c", "property": "lattice thermal conductivity", "of": {"temperature_K": 300}, "method": {"name": "the phonons' Boltzmann equation with three-phonon, four-phonon and isotope scattering but none by spins, and wave-like tunnelling between branches, on forces from r²SCAN+U", "program": "The DFT code, phono3py 4.13 and FourPhonon 1.3, with our own scripts for the force constants", "known_error": "In our tests near 300 K, some in PBEsol, crystals that were too anharmonic for this method or had imaginary modes came out at 0.3 to 4 times the measured value."}, "notes": ["The crystal is taken as perfectly ordered, and any mixing of its elements on one kind of site, as in a solid solution, would usually lower the conductivity, and greatly if their masses differ widely.", "The forces are those of the ferromagnetic state that was calculated, at 0 K. Heat that the spins carry is left out, and so is their scattering of phonons. That scattering would lower the lattice's part, above all where the spins are disordered. In our test at 300 K, MnF₂, MnO and MnTe, and NiO and Fe₂O₃ with a U, came out at 0.7 to 1.4 times their measured conductivities, but Cr₂O₃ at 3.4 times.", "Wavevectors q are in the reciprocal axes of the conventional cell.", "The vibrations are calculated without spin–orbit coupling, which can shift them with such heavy atoms.", "The remaining notes are on the crystal's structure and ground state.", "In our tests on oxides of divalent Mn or Ni, the gap in r²SCAN with a U was mostly too narrow, by up to 1.8 eV.", "With spin–orbit coupling a gap in r²SCAN+U is usually too narrow, so it needn't be nearer the real one than the gap without.", "r²SCAN+U can choose the wrong magnetic order, or give one to a crystal that really has none."], "caution": "Some of these results are doubtful; see the notes after them.", "structure": {"cell": {"a": 6.211, "b": 12.309, "c": 9.095, "beta": 106.15}, "sites": [["Tl", "4e", 0.3494, 0.1497, 0.634], ["Ni", "2a", 0, 0, 0], ["H", "4e", -0.004, 0.1867, 0.8566], ["H", "4e", 0.0704, 0.5964, 0.7701], ["H", "4e", 0.0885, 0.1243, 0.2463], ["H", "4e", 0.3181, 0.0913, 0.2139], ["H", "4e", 0.3212, 0.6433, 0.5254], ["H", "4e", 0.3399, 0.5565, 0.4054], ["S", "4e", 0.2661, 0.6346, 0.0925], ["O", "4e", 0.0278, 0.1114, 0.8333], ["O", "4e", 0.0532, 0.6743, 0.1186], ["O", "4e", 0.161, 0.1109, 0.1652], ["O", "4e", 0.2198, 0.5669, 0.9531], ["O", "4e", 0.3007, 0.5654, 0.5018], ["O", "4e", 0.3903, 0.5674, 0.2253], ["O", "4e", 0.4082, 0.7287, 0.0786]], "relaxed_in": "r²SCAN+U (U = 2.4 eV on Ni)", "starting_structure": "a calculated one from the Materials Project"}, "values": {"conductivity_W_per_m_K": null}, "ground_state": {"method": "r²SCAN+U", "program": "dft", "energy_above_hull_meV_per_atom": 0, "magnetic_order": "ferromagnetic", "kind_of_order_is_decided_in_this_method": false}, "notes_on_the_results": {"notes": ["The conductivity isn't settled, since the calculation gives its phonons a mean width of 22.0% of their frequencies, counting none as over 100%, which is too wide for the method, whose limit is 8%. That width may be the method's error, since the crystal has stiff bonds, with phonons up to 3521 cm⁻¹, and where such bonds swing, as in a molecular ion, this method can overstate four-phonon scattering. Without four-phonon scattering, whose calculated rates are unsure once they are so high, the mean width would be 6.7%. The fitted force constants give no imaginary phonon.", "The solution itself came to 0.94 W/(m K), as a mean over directions. That and the figures below may be far off, and count as no values. In our tests, crystals that were too anharmonic mostly came out at 0.4 to 0.9 times their measured conductivities, but CuI at 4 times. The force constants were fitted to the forces in 70 randomly displaced supercells, with Born charges found by perturbation theory with PBEsol+U, on the crystal as relaxed in that, with a U of 6.2 eV on Ni.", "By direction, the solution came to 0.79 W/(m K) along a, 0.96 along b and 1.09 along c.", "The heat capacity is 2.07 MJ/(m³ K). In displacements as large as classical thermal motion's, the cubic forces are 17% of the harmonic ones. The strongest bonds set that figure, which says little of a loosely held atom. Over all the modes, most of which carry little heat, the phonons' widths are on average 22.0% of their frequencies, and would be 6.7% without four-phonon scattering. Four-phonon collisions make 36% of the scattering of those that carry the heat.", "Half of the heat is carried by phonons below 25 cm⁻¹, and nine tenths below 218, in a spectrum that reaches 3521 and whose widest gap runs from 1682 to 3315. Half is carried by free paths of over 1.9 nm, in modes that hold 0.88% of the heat capacity. Half is carried by phonons that are faster than 1.2 km/s, and half by those that live longer than 1.8 ps. These medians follow whichever modes still carry the heat, so more scattering can raise them.", "By frequency, in steps of 50 cm⁻¹ from zero, the shares of the heat are 63, 8, 9, 8, 4, 3 and 1%, with 4% above 350. By branch, counted from the lowest at each wavevector, the first 6 carry 24, 24, 6, 1, 2 and 1%, and the other 180 together 42%.", "These are the 8 modes with the largest shares of the heat on this mesh of 75 wavevectors, each with its number of equivalent wavevectors, its frequency, speed and lifetime, and their joint share: branch 2 at q = (0, 0, 1/5), ×2, 15 cm⁻¹, 1.9 km/s, 10 ps, 7.2%; branch 2 at q = (0, 1/3, 0), ×2, 13 cm⁻¹, 1.4 km/s, 10 ps, 5.6%; branch 1 at q = (0, 1/3, 0), ×2, 10 cm⁻¹, 1.2 km/s, 11 ps, 4.6%; branch 2 at q = (0, 1/3, 1/5), ×4, 21 cm⁻¹, 1.2 km/s, 6.3 ps, 3.8%; branch 3 at q = (0, 0, 1/5), ×2, 24 cm⁻¹, 2.1 km/s, 4.0 ps, 3.5%; branch 1 at q = (1/5, 0, −1/5), ×2, 12 cm⁻¹, 1.2 km/s, 7.3 ps, 3.1%; branch 1 at q = (1/5, 1/3, −1/5), ×4, 20 cm⁻¹, 1.1 km/s, 4.4 ps, 2.7%; branch 1 at q = (1/5, 1/3, 0), ×4, 21 cm⁻¹, 1.2 km/s, 3.1 ps, 2.3%. The modes nearest Γ also stand for the longer waves that the mesh misses, so their shares, and those of the lowest frequencies, depend on the mesh. The four-phonon rates are sampled at random, so the lifetime and share of a mode that is scattered mostly that way can be far off.", "It would be 11% higher without four-phonon scattering, the same with one isotope of each element, and the same by relaxation times. Tunnelling between modes gives 88% of it, or 0.83 W/(m K), which is left out of the shares of the heat above. Our own correction for the longest sound waves, which phono3py's mesh samples poorly, gives 2% of the conductivity. In grains of 100 nm, whose walls scatter every phonon, it is 0.93 W/(m K), or 99% as much. That includes 0.83 W/(m K) of tunnelling, which was calculated again with the walls' scattering added to the modes' widths. Of the heat in those grains, tunnelling aside, half is carried below 26 cm⁻¹ and nine tenths below 223, and the lowest three branches carry 51%. With tunnelling, the conductivity within such a grain is 0.78 W/(m K) along a, 0.95 along b and 1.08 along c. Tunnelling isn't calculated again for the mean values without four-phonon scattering and with one isotope of each element, but is held at 0.83 W/(m K).", "By the fitted force constants, the lowest optical mode at Γ is 27 cm⁻¹, moving the atoms mostly along a, with 70% of its kinetic energy on Tl and 19% on O; and the lowest mode of the waves that double the cell, at q = (0, 1/2, 0), is 16 cm⁻¹, moving the atoms mostly along a, with 59% of its kinetic energy on Tl and 26% on O. Under 40 cm⁻¹ the fit can be off by tens of cm⁻¹, and can hide a weak instability. A mode can be low because its atoms are heavy, so these shares needn't show which atom is held most loosely.", "At 300 K its phonons are strongly damped. Heat then also shifts their frequencies, which is left out, and can change the value by a third or more. The widths and the four-phonon share may be too high, and the conductivity too low, since the crystal has stiff bonds, with phonons up to 3521 cm⁻¹, and where such bonds swing, as in a molecular ion, this method can overstate four-phonon scattering. Hydrogen's zero-point motion is large, and its effect on the force constants is left out. In our test, r²SCAN gave LiH 1.5 times its measured conductivity, and NaH 3 times a pressed pellet's.", "A separate calculation of its harmonic spectrum, by frozen waves, found no imaginary mode at its own wavevectors.", "The remaining notes are on the crystal's structure and ground state.", "The magnetic order is undecided, since the lowest states are too close to rank with confidence.", "The gap depends on the order: in r²SCAN+U and on the same k-points, another state, with opposed spins and no net moment, has a gap that is 0.08 eV wider.", "The ground state's band edges weren't searched for again with spin–orbit coupling, so its gap with that may be too wide."]}, "run_times": {"this_property": ["Drawing of randomly displaced supercells: 9 s on 4 vCPUs (AMD EPYC).", "r²SCAN+U single point, 74 runs (spin-polarised): from 24 s (186 atoms, 1 k-point) to 6.4 min (310 atoms, 4 k-points) on 16 vCPUs, summing to 88 min.", "PBEsol+U single point (62 atoms, 20 k-points, spin-polarised): 19 s on 16 vCPUs (Intel Xeon).", "PBEsol+U relaxation, 2 runs (62 atoms, spin-polarised): 51 s (60 k-points, 2 steps) and 64 s (20 k-points, 8 steps) on 16 vCPUs (Intel Xeon).", "PBEsol+U single point with band energies, 2 runs (62 atoms, 60 k-points, spin-polarised): 78 s (bands at 34 k-points) and 2.5 min (bands at 70 k-points) on 16 vCPUs (Intel Xeon).", "PBEsol+U DFPT permittivity and Born charges with their ground state (62 atoms, 20 k-points, further k-points of its own for the field's response, spin-polarised): 3.6 min on 16 vCPUs (Intel Xeon).", "phono3py and FourPhonon, phonon Boltzmann transport with three-phonon scattering and randomly sampled four-phonon processes, after a fit of force constants to given forces (62 atoms, 75 three-phonon q-points): 22 min on 32 vCPUs (AMD EPYC).", "Together these used 38 vCPU-hours."]}}